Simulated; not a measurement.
{"material": "amorphous SiO₂/largely crystalline HfO₂ with an oxide layer of 75% W and 25% Lu", "family": "dipole layers between amorphous silica and largely crystalline hafnia", "design": {"dopant": "Lu", "codopant": "W", "share": 75}, "added_cations_1e14_per_cm2": {"Lu": 1.81, "W": 5.44}, "method": "Learned potentials made this structure. NEP89 quenched the two films, and PET-MAD relaxed them, and then, with every mass set to 25 u, melted the middle of the stack at 5000 K, held it at 3200 K for 4.5 ps, cooled it to 1400 K in 9 ps and then to 100 K, and relaxed it. r²SCAN at 500 eV (PAW, Γ point, dipole correction) then relaxed it for up to 12 steps, towards 0.12 eV/Å. Atoms tagged 0 stayed where the potentials put them, and those tagged 2 moved as one body. The undoped stacks' and crystalline oxides' values were calculated beforehand in the DFT code, with the same PAW files. A threshold shift is the vacuum step of a blank, which is the same stack with a layer of HfO₂, less this stack's.", "check_against_measurements": "This method missed its check: for six elements, differences between mean shifts were 0.32 V off, where 0.25 was allowed and predicting no change gives 0.44. That supports a large change's direction, and not its size. The other quantities are unchecked. No measured shift was compared for Lu. No measured shift was compared for W.", "limits": "There is no silicon channel, gate metal or fixed charge, and the layer was put at the interface by hand. The potentials have no explicit long-range electrostatics. PET-MAD's energies favour large dipoles more than r²SCAN's do, so it probably exaggerates differences between layers. The slab's free faces can set its gap. The melt's height is fixed by an assumed volume for each oxide, which the added thickness mostly repeats.", "note": "This is one small glass. Its step scatters from glass to glass by 0.6 to 1.2 V, depending on the layer, so only the mean of many is a prediction. A state's shares are as the DFT code divides it among the atoms, and another division would give other shares.", "zero_of_the_shifts": "The blank only adds HfO₂ to HfO₂, which should shift nothing, yet its vacuum step lies 0.26 ± 0.05 V from that of the stack with no layer, for an unknown cause. So the zero of these shifts is unsure by about that much, and those from the blank were mostly more negative than the measured ones. This layer's mean shift is negative from the blank and positive from the stack with no layer, so the calculation doesn't show which way it moves a threshold.", "threshold_shift_of_all_cells_V": {"mean": -0.038, "standard_error": 0.074, "cells": 126, "mean_from_the_stack_with_no_layer": 0.243}, "r2SCAN": {"vacuum_step_hafnia_less_silica_eV": -0.88, "slab_gap_eV": 3.105, "highest_filled_state_shares": {"O": 0.95, "Si": 0.0, "Hf": 0.04, "W": 0.0, "Lu": 0.0}, "lowest_empty_state_shares": {"O": 0.39, "Si": 0.0, "Hf": 0.03, "W": 0.55, "Lu": 0.03}, "threshold_shift_V": -0.704, "largest_force_left_eV_per_angstrom": 0.083, "dopants": {"Lu": {"effective_coordination_number": 5.12, "oxygen_bond_angstrom": 2.181, "share_of_its_oxygens_on_Si": 0.27, "share_of_its_oxygens_on_Hf": 0.27}, "W": {"effective_coordination_number": 4.66, "oxygen_bond_angstrom": 1.837, "share_of_its_oxygens_on_Si": 0.1, "share_of_its_oxygens_on_Hf": 0.62}}, "Si_O_Si_bridges": 46, "oxygens_on_one_Si": 4, "O_O_bonds": 0}, "structure_from_the_learned_potentials": {"cell_angstrom": [10.5, 10.5, 30.0], "elements": "O O Si O O O O Si O O O Si O O O Si O Si Si O O O O O O O Si O Si Si O O O Si O O Si O Si O Si O O O O Si O O Si O Si O O O O Si O O Si O O Si Si O O Si Si O Si Si O O O Hf O Hf O Hf Hf Hf Hf Hf O O O O O Hf O O O O O O O Hf O Hf O Hf O Hf O O Hf O Hf O Hf O O O Hf O O O O Hf O O O O O Hf O Hf Hf O O O Hf O Hf O O O O Hf O Hf O O O O W O O O O W O O W O W O W O O O O O O Lu O O W O Lu O O O O", "tags": "01110110011110011111010011011001010100000110011000001100011110110000110111122212122222121112121122212221112212111122212212121121121111112222212111111111111111111111111111111", "positions_angstrom": [[8.967, 6.445, 8.076], [10.012, 10.255, 12.819], [2.118, 2.709, 11.444], [4.953, 6.665, 9.732], [9.405, 0.626, 7.962], [7.878, 5.77, 12.157], [9.304, 4.854, 10.199], [9.169, 3.607, 6.207], [5.308, 5.463, 5.248], [4.042, 6.598, 16.519], [8.183, 8.574, 12.147], [7.451, 7.24, 11.627], [3.344, 7.793, 11.492], [7.286, 8.563, 7.839], [1.901, 3.538, 7.489], [0.668, 0.266, 11.836], [8.286, 0.738, 10.249], [2.031, 4.355, 8.864], [9.474, 0.009, 9.426], [2.766, 9.503, 9.563], [4.008, 9.13, 7.328], [3.623, 4.684, 9.016], [6.119, 5.39, 7.681], [0.86, 5.498, 8.749], [4.578, 10.157, 11.267], [7.557, 0.68, 12.713], [3.455, 10.267, 8.324], [8.194, 3.08, 11.729], [3.168, 9.341, 11.122], [6.698, 5.622, 6.129], [3.082, 10.198, 5.166], [0.321, 0.252, 10.255], [2.336, 0.606, 7.5], [8.453, 9.87, 13.057], [7.866, 4.524, 5.782], [0.975, 1.814, 12.128], [9.377, 0.523, 6.335], [7.292, 7.122, 5.773], [1.704, 3.716, 5.886], [3.676, 7.601, 5.033], [1.979, 0.696, 5.905], [1.997, 9.892, 12.066], [5.896, 7.426, 12.034], [3.804, 6.419, 7.213], [4.608, 0.813, 8.847], [3.358, 4.817, 13.29], [6.036, 1.872, 10.886], [8.884, 2.026, 5.882], [8.414, 7.812, 8.75], [9.402, 3.874, 7.792], [4.685, 5.792, 8.404], [0.396, 0.261, 5.757], [1.576, 3.521, 10.17], [2.552, 3.606, 12.696], [2.661, 4.949, 5.323], [9.754, 5.168, 8.697], [0.123, 4.007, 5.524], [10.126, 4.622, 12.788], [7.559, 1.637, 11.393], [4.194, 5.476, 12.111], [7.627, 7.269, 10.04], [7.172, 8.71, 6.206], [8.922, 4.562, 11.745], [3.407, 1.906, 10.926], [8.358, 9.813, 5.836], [4.127, 9.036, 5.712], [3.829, 6.07, 5.63], [2.122, 2.226, 5.329], [4.608, 6.823, 11.307], [4.709, 1.083, 10.469], [5.762, 9.239, 5.54], [9.485, 8.896, 9.23], [3.798, 4.371, 21.19], [2.389, 0.551, 20.759], [5.015, 1.672, 17.786], [3.833, 9.428, 23.432], [0.331, 5.546, 24.912], [2.08, 1.591, 24.536], [0.217, 6.328, 18.39], [7.328, 4.184, 23.442], [3.851, 3.268, 19.369], [2.081, 6.843, 24.54], [9.071, 5.594, 22.961], [7.333, 7.991, 24.967], [9.069, 0.343, 22.949], [0.331, 7.989, 24.963], [3.763, 6.942, 21.049], [0.33, 4.18, 23.438], [7.504, 9.687, 21.32], [7.718, 2.709, 17.636], [7.1, 1.628, 20.291], [5.584, 8.313, 23.152], [9.996, 4.585, 18.96], [2.08, 5.593, 22.957], [0.745, 4.087, 21.302], [5.572, 5.766, 20.804], [7.328, 2.738, 24.965], [7.33, 9.429, 23.433], [9.077, 3.067, 23.149], [7.664, 3.699, 19.532], [9.08, 8.313, 23.148], [0.33, 9.428, 23.434], [7.325, 0.296, 24.907], [10.364, 9.396, 21.328], [7.205, 7.128, 18.505], [9.368, 10.478, 19.017], [9.076, 1.593, 24.535], [5.579, 3.067, 23.151], [9.222, 7.744, 20.992], [5.582, 5.595, 22.959], [8.164, 9.447, 14.587], [3.76, 3.812, 17.089], [10.29, 0.44, 17.402], [9.796, 6.591, 16.555], [3.832, 0.294, 24.906], [2.082, 3.064, 23.146], [0.331, 2.737, 24.958], [9.062, 0.669, 20.809], [5.578, 0.344, 22.947], [3.831, 7.988, 24.963], [5.599, 4.187, 19.377], [2.081, 8.314, 23.148], [7.61, 5.328, 18.308], [5.582, 6.842, 24.545], [5.265, 6.966, 19.035], [3.627, 8.299, 19.48], [5.579, 1.589, 24.536], [2.188, 2.028, 19.31], [2.199, 9.71, 19.417], [0.323, 0.296, 24.905], [5.767, 0.313, 20.889], [6.755, 2.556, 15.016], [2.113, 5.744, 20.84], [7.177, 4.44, 21.324], [3.934, 9.616, 21.297], [4.219, 1.636, 20.581], [7.328, 5.547, 24.923], [9.08, 6.844, 24.544], [3.828, 2.736, 24.965], [3.831, 4.18, 23.439], [2.078, 0.341, 22.953], [0.542, 1.451, 20.906], [3.831, 5.546, 24.914], [2.062, 4.416, 19.236], [5.562, 10.472, 17.489], [3.05, 1.236, 14.892], [5.468, 9.66, 19.196], [5.061, 0.098, 15.662], [0.248, 6.576, 20.706], [8.259, 2.66, 15.963], [7.322, 7.694, 16.512], [1.707, 0.098, 16.91], [0.565, 3.07, 19.687], [2.508, 8.886, 14.759], [3.033, 10.133, 15.792], [9.175, 4.085, 15.503], [8.892, 8.048, 15.661], [10.065, 9.144, 16.429], [9.322, 1.235, 15.755], [2.095, 7.0, 19.004], [4.239, 4.297, 14.59], [9.436, 7.211, 14.162], [1.465, 5.417, 16.689], [4.692, 2.383, 15.606], [3.998, 9.232, 17.297], [9.251, 2.682, 20.257], [3.144, 5.239, 16.083], [7.262, 10.38, 17.238], [0.045, 5.492, 14.626], [7.292, 7.023, 20.642], [2.315, 5.668, 14.255], [0.107, 2.32, 18.011], [9.211, 7.658, 18.941]]}, "structure_after_r2SCAN": {"cell_angstrom": [10.5, 10.5, 30.0], "elements": "O O Si O O O O Si O O O Si O O O Si O Si Si O O O O O O O Si O Si Si O O O Si O O Si O Si O Si O O O O Si O O Si O Si O O O O Si O O Si O O Si Si O O Si Si O Si Si O O O Hf O Hf O Hf Hf Hf Hf Hf O O O O O Hf O O O O O O O Hf O Hf O Hf O Hf O O Hf O Hf O Hf O O O Hf O O O O Hf O O O O O Hf O Hf Hf O O O Hf O Hf O O O O Hf O Hf O O O O W O O O O W O O W O W O W O O O O O O Lu O O W O Lu O O O O", "tags": "01110110011110011111010011011001010100000110011000001100011110110000110111122212122222121112121122212221112212111122212212121121121111112222212111111111111111111111111111111", "positions_angstrom": [[8.967, 6.445, 8.076], [10.063, 10.34, 12.766], [2.22, 2.771, 11.459], [4.988, 6.704, 9.696], [9.405, 0.626, 7.962], [7.963, 5.773, 12.188], [9.326, 4.841, 10.204], [9.169, 3.607, 6.207], [5.308, 5.463, 5.248], [4.648, 6.654, 16.404], [8.3, 8.562, 12.169], [7.545, 7.245, 11.652], [3.443, 7.794, 11.522], [7.286, 8.563, 7.839], [1.901, 3.538, 7.489], [0.75, 0.291, 11.805], [8.377, 0.73, 10.286], [2.034, 4.36, 8.863], [9.535, 0.008, 9.424], [2.809, 9.49, 9.578], [4.008, 9.13, 7.328], [3.624, 4.699, 9.02], [6.119, 5.39, 7.681], [0.86, 5.498, 8.749], [4.606, 10.2, 11.278], [7.581, 0.648, 12.721], [3.455, 10.267, 8.324], [8.29, 3.065, 11.782], [3.226, 9.337, 11.138], [6.698, 5.622, 6.129], [3.082, 10.198, 5.166], [0.402, 0.272, 10.222], [2.336, 0.606, 7.5], [8.542, 9.877, 13.066], [7.866, 4.524, 5.782], [1.129, 1.815, 12.132], [9.377, 0.523, 6.335], [7.292, 7.122, 5.773], [1.704, 3.716, 5.886], [3.676, 7.601, 5.033], [1.979, 0.696, 5.905], [2.034, 9.86, 12.071], [5.986, 7.458, 12.026], [3.804, 6.419, 7.213], [4.608, 0.813, 8.847], [3.618, 4.799, 13.256], [6.133, 1.862, 10.851], [8.884, 2.026, 5.882], [8.414, 7.812, 8.75], [9.402, 3.874, 7.792], [4.685, 5.792, 8.404], [0.396, 0.261, 5.757], [1.614, 3.524, 10.178], [2.602, 3.722, 12.7], [2.661, 4.949, 5.323], [9.754, 5.168, 8.697], [0.123, 4.007, 5.524], [10.245, 4.667, 12.773], [7.637, 1.629, 11.417], [4.392, 5.433, 12.02], [7.669, 7.268, 10.058], [7.172, 8.71, 6.206], [9.005, 4.563, 11.77], [3.548, 2.028, 10.957], [8.358, 9.813, 5.836], [4.127, 9.036, 5.712], [3.829, 6.07, 5.63], [2.122, 2.226, 5.329], [4.713, 6.842, 11.285], [4.772, 1.11, 10.463], [5.762, 9.239, 5.54], [9.502, 8.894, 9.22], [4.62, 4.449, 21.258], [3.194, 0.626, 20.814], [5.678, 1.764, 17.85], [4.652, 9.524, 23.481], [1.15, 5.642, 24.961], [2.899, 1.687, 24.584], [0.975, 6.492, 18.409], [8.147, 4.28, 23.491], [4.664, 3.315, 19.428], [2.9, 6.939, 24.589], [9.89, 5.69, 23.009], [8.152, 8.088, 25.015], [9.888, 0.439, 22.998], [1.15, 8.085, 25.011], [4.53, 7.02, 21.102], [1.149, 4.276, 23.486], [8.324, 9.767, 21.363], [8.425, 2.816, 17.693], [7.899, 1.707, 20.359], [6.402, 8.409, 23.2], [10.914, 4.71, 18.963], [2.898, 5.689, 23.005], [1.558, 4.154, 21.332], [6.346, 5.832, 20.869], [8.147, 2.835, 25.013], [8.149, 9.526, 23.481], [9.896, 3.163, 23.197], [8.426, 3.761, 19.607], [9.899, 8.409, 23.197], [1.148, 9.525, 23.482], [8.144, 0.393, 24.955], [11.16, 9.49, 21.363], [7.989, 7.227, 18.63], [10.113, 10.606, 18.999], [9.895, 1.689, 24.583], [6.398, 3.163, 23.199], [10.013, 7.824, 21.068], [6.401, 5.692, 23.007], [8.385, 9.451, 14.605], [4.441, 3.924, 17.046], [10.917, 0.602, 17.343], [10.516, 6.876, 16.528], [4.651, 0.39, 24.954], [2.901, 3.16, 23.194], [1.15, 2.833, 25.006], [9.887, 0.755, 20.832], [6.397, 0.44, 22.995], [4.65, 8.084, 25.011], [6.393, 4.25, 19.417], [2.9, 8.41, 23.197], [8.464, 5.438, 18.457], [6.401, 6.939, 24.594], [6.047, 7.006, 19.104], [4.414, 8.352, 19.528], [6.397, 1.686, 24.584], [2.995, 2.086, 19.352], [3.021, 9.768, 19.504], [1.141, 0.392, 24.954], [6.582, 0.364, 20.932], [7.309, 2.71, 15.076], [2.897, 5.809, 20.871], [7.976, 4.531, 21.377], [4.774, 9.689, 21.348], [5.03, 1.698, 20.646], [8.146, 5.643, 24.971], [9.898, 6.94, 24.593], [4.646, 2.832, 25.013], [4.65, 4.276, 23.488], [2.896, 0.437, 23.001], [1.344, 1.534, 20.939], [4.649, 5.642, 24.963], [2.937, 4.468, 19.285], [6.289, 10.592, 17.5], [3.582, 1.261, 15.07], [6.301, 9.738, 19.187], [5.688, 0.201, 15.71], [1.052, 6.678, 20.74], [8.839, 2.852, 15.988], [7.958, 7.859, 16.679], [2.286, -0.076, 17.011], [1.39, 3.157, 19.69], [3.25, 8.922, 14.786], [3.678, 10.13, 15.906], [9.633, 4.372, 15.602], [9.422, 8.193, 15.644], [10.543, 9.457, 16.159], [10.005, 1.537, 15.687], [2.877, 7.072, 19.014], [4.57, 4.218, 14.47], [9.828, 7.314, 14.112], [2.101, 5.485, 16.782], [5.256, 2.449, 15.63], [4.73, 9.295, 17.358], [10.066, 2.773, 20.234], [3.708, 5.297, 16.05], [7.979, 10.662, 17.181], [0.458, 5.613, 14.508], [8.059, 7.125, 20.75], [2.733, 5.75, 14.269], [0.941, 2.411, 18.006], [9.974, 7.799, 19.024]]}, "run_times": ["melt and quench of 2 cells with the learned potential PET-MAD, 64 runs (173 atoms): 2,756 to 6,761 s each on 4 vCPUs (AMD EPYC, Intel Xeon).", "r²SCAN relaxation, 127 runs (173 atoms): 136 to 1,190 s each on 16 vCPUs (AMD EPYC, Intel Xeon).", "HSE06 single point, 4 runs (173 atoms): 491 to 932 s each on 16 vCPUs (AMD EPYC, Intel Xeon)."]}